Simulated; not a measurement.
{"formula": "Ba2ZnTeO6", "space_group": "Fm-3m", "property": "spin–orbit splittings at the band edges", "method": {"name": "r²SCAN with spin–orbit coupling", "program": "dft", "known_error": "In our tests on 11 semiconductors with no atom heavier than tellurium, r²SCAN's split-off energies were typically 5% under the measured ones (in Carrier and Wei, arXiv:cond-mat/0403409), while its gaps are usually too narrow, and its spin splittings have had only one test against measurement (Sakano et al., arXiv:1205.3005)."}, "notes": ["The bands, and so the gap, were made self-consistent with spin–orbit coupling, with no atom moved.", "The crystal has an inversion, which with time reversal keeps every level twofold, so no band's spins are split.", "The remaining notes are on the crystal's structure and ground state.", "The gap of an oxide of Zn, Cd, In or tetravalent Sn in r²SCAN is often half the real one."], "structure": {"cell": {"a": 8.148}, "sites": [["Ba", "8c", 0.25, 0.25, 0.25], ["Zn", "4a", 0, 0, 0], ["Te", "4b", 0.5, 0.5, 0.5], ["O", "24e", 0.2617, 0, 0]], "relaxed_in": "r²SCAN", "starting_structure": "a calculated one from the Materials Project"}, "values": {"r²SCAN_gap_without_the_coupling_eV": 1.56, "r²SCAN_gap_with_the_coupling_eV": 1.56, "valence_top_at": "Γ", "conduction_bottom_at": "Γ", "valence_split_off_energy_eV": 0.018, "valence_spin_splitting_meV": 0, "valence_spin_splitting_coefficient_α_eV_Å": 0, "conduction_spin_splitting_meV": 0, "conduction_spin_splitting_coefficient_α_eV_Å": 0}, "measured": ["Measured on Ba2ZnTeO6 (12-layer polytype, R-3m): band gap 3.52 eV (powder, UV-visible absorption)."], "ground_state": {"method": "r²SCAN", "program": "dft", "energy_above_hull_meV_per_atom": 0, "magnetic_order": "none"}, "notes_on_the_results": {"notes": ["Without the coupling, the valence edge at Γ is a threefold level. With it, the edge there is fourfold, counting spins, and a twofold level lies 18 meV lower, which is the split-off energy.", "Without the coupling, the conduction edge isn't a threefold level that lies clear of the other bands, so it gets no split-off energy."]}, "run_times": {"this_property": ["r²SCAN+SOC single point with band energies (10 atoms, 4×4×4 k-mesh, with a search for the band edges): 38 s on 16 vCPUs (Intel Xeon)."]}}